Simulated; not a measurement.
{"formula": "Sr2BN2Cl", "space_group": "Pnma", "property": "vacancy", "of": {"defect": "Cl vacancy", "charge": 0}, "method": {"name": "r²SCAN supercell, relaxed in a fixed cell", "program": "dft", "known_error": "In 25 pure metals the vacancy's energy was 0.3 eV from the measured one on average and up to 1.1 eV off, and five vacancies other than O's in compounds with a gap were 0.2 to 1.1 eV too low; no alloy or metallic compound was checked, and of magnetic compounds only two oxides, whose O vacancies were 0.3 and 0.9 eV too high."}, "notes": ["It is in a supercell of 72 atoms that repeats every 10.1 Å.", "In the compound the chemical potential of Cl is at most its element's, and wherever it is lower, the vacancy costs less by as much.", "Only the neutral defect was calculated, though in a crystal with a gap a charged one may cost less.", "The remaining notes are on the crystal's structure and ground state.", "The gap in r²SCAN is typically 20 to 30% too narrow, by our tests."], "structure": {"cell": {"a": 12.43, "b": 4.177, "c": 9.222}, "sites": [["Sr", "4c", 0.0876, 0.25, 0.1171], ["Sr", "4c", 0.1703, 0.25, 0.5596], ["B", "4c", 0.3338, 0.25, 0.3285], ["N", "4c", 0.2856, 0.25, 0.199], ["N", "4c", 0.3773, 0.25, 0.4624], ["Cl", "4c", 0.4376, 0.25, 0.8549]], "relaxed_in": "r²SCAN", "starting_structure": "a measured one from the Crystallography Open Database"}, "values": {"formation_energy_with_its_atom_put_in_its_element_eV": 4.89, "the_same_with_no_atom_moved_eV": 4.91, "element_as": "Cl₂ molecules", "change_of_net_moment_muB": 1.0}, "ground_state": {"method": "r²SCAN", "program": "dft", "energy_above_hull_meV_per_atom": 0, "magnetic_order": "none"}, "notes_on_the_results": {"notes": ["Relaxing moves the nearest atoms: 5 Sr by 0.02 Å inwards on average.", "The crystal's gap in r²SCAN is 3.22 eV, and the vacancy leaves 1.0 electrons in it, about 1.8 eV above the valence band. Its empty levels lie down to about 0.3 eV under the conduction band.", "A learned potential (PET-OMat) gave DFT its first guess, and found no other low minimum by pushing the atoms around this vacancy."]}, "run_times": {"this_property": ["The learned potential PET-OMat, relaxations of a supercell with a vacancy (71 atoms, 1 defect position): 1.7 min on 16 vCPUs (AMD EPYC).", "r²SCAN relaxation in a fixed cell, 3 runs (6 k-points): from 27 s (72 atoms, 4 steps) to 45 s (71 atoms, spin-polarised, 5 steps) on 16 vCPUs (AMD EPYC), summing to 1.7 min.", "r²SCAN single point, 5 runs: from 19 s (24 atoms, 48 k-points) to 72 s (71 atoms, 16 k-points, spin-polarised) on 16 vCPUs (AMD EPYC), summing to 3.2 min.", "r²SCAN single point (24 atoms, 18 k-points): 19 s on 4 vCPUs (AMD EPYC).", "Together these used 1.8 vCPU-hours.", "Its runs, timed or not, include those on the perfect crystal, but not any shared ones behind its element's energy."]}}